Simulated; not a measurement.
{"material": "amorphous Al₀.₅In₀.₅O₁.₀₉N₀.₂₇ on GaN", "family": "amorphous insulators on GaN and silicon carbide", "design": {"channel": "GaN", "host": "In", "guest": "Al", "share": 0.5, "nitrogen": 0.2}, "what": "one cell of amorphous Al₀.₅In₀.₅O₁.₀₉N₀.₂₇", "formula": "Al26In26N14O57", "method": "Quenched from the melt with the learned potential PET-MAD, which also gave the vibrations, and relaxed with its cell in r²SCAN (our DFT code). The gap with vibrations is from one snapshot, so its difference from the gap at rest is noisy. A gap is at Γ. It passes over one filled level for every 20 anions, and up to as many empty ones that are spread over fewer than ten atoms. The optical permittivity is from r²SCAN in VASP.", "check_against_measurements": {"summary": "Barriers for holes were compared with 18 photoemission values from three groups, mostly of simple oxides on GaN. A change of insulator within one group's values was 0.63 eV off, against 1.03 eV for predicting no change, but among the metal oxides alone it was hardly better than predicting no change. Barriers for electrons failed the same check (1.6 eV off, no better than no change), and oxynitrides, the interface's own dipole and the other properties are unchecked.", "properties": {"barrier for holes": {"bar": "missed, with an error in a change of 0.63 eV, where 0.5 was allowed and predicting no change gives 1.03", "least_change_taken_as_resolved": "0.65 eV"}}, "failed": {"barrier for electrons": "an error in a change of 1.63 eV, against a bar of 0.50 and 1.60 for predicting no change"}}, "known_limit": "Against 12 measured cases on GaN and SiC, ten of this method's conduction edges were within about 0.8 eV, as often high as low. MgO's was about 3 eV too low, and that of an oxide of Al and Ti 1.5 eV too high. So a change in the barrier for electrons between insulators was no better than predicting none.", "caveats": ["By our own rule, a cell is partly crystallised if its cations' strongest Bragg peak is over half a perfect crystal's. Glassy ones have 0.15 to 0.4 of it, and some lie between.", "The hybrid's gaps of these glasses can miss those of real films by about 2 eV either way. Silica's is 9.9 eV against a measured 8.9 (Afanas'ev and Stesmans, 2000), and MgO's barriers on GaN are 2.3 eV for holes and 0.1 for electrons, against a measured 1.2 and 2.8 (Supardan and colleagues, 2019)."], "quench_ps": 13.8, "partly_crystallised": false, "density_g_cm3": 4.948, "optical_permittivity_zz": 4.109, "gap_ev": {"r2scan": 1.713, "hse06": 2.558, "dielectric_dependent_pbe0": 3.225, "dielectric_dependent_pbe0_with_vibrations": 3.139}, "cations": {"Al": {"anions_around": 4.269, "median_bond_angstrom": 1.796}, "In": {"anions_around": 4.731, "median_bond_angstrom": 2.159}}, "largest_force_left_ev_angstrom": 0.065, "structure_from_learned_potential": {"lattice_angstrom": [[11.719, 0.0, 0.0], [0.0, 11.719, 0.0], [0.0, 0.0, 11.719]], "sites_fractional": [["Al", 0.3688, 0.1768, 0.6023], ["O", 0.9595, 0.9919, 0.1754], ["O", 0.2594, 0.4832, 0.6299], ["O", 0.3921, 0.1583, 0.7621], ["In", 0.1459, 0.7921, 0.3188], ["Al", 0.5364, 0.9634, 0.5527], ["O", 0.9636, 0.5239, 0.3915], ["In", 0.5781, 0.4526, 0.042], ["In", 0.3499, 0.905, 0.7738], ["Al", 0.1129, 0.9992, 0.1633], ["In", 0.452, 0.9061, 0.2711], ["O", 0.8446, 0.2022, 0.601], ["O", 0.5859, 0.1565, 0.9687], ["O", 0.8938, 0.2694, 0.8207], ["In", 0.4437, 0.2025, 0.3778], ["Al", 0.1172, 0.2695, 0.5345], ["In", 0.0767, 0.9367, 0.6372], ["O", 0.5923, 0.7919, 0.9063], ["Al", 0.9829, 0.3831, 0.3401], ["In", 0.8421, 0.6357, 0.3083], ["N", 0.9459, 0.9645, 0.8418], ["In", 0.8632, 0.9825, 0.0033], ["O", 0.2265, 0.2276, 0.6403], ["O", 0.3516, 0.758, 0.248], ["O", 0.1035, 0.1698, 0.8769], ["O", 0.5423, 0.866, 0.1172], ["O", 0.0147, 0.5562, 0.1038], ["In", 0.4781, 0.6049, 0.7476], ["O", 0.1223, 0.829, 0.1504], ["O", 0.9586, 0.78, 0.3125], ["In", 0.6681, 0.7382, 0.0759], ["O", 0.742, 0.4123, 0.9651], ["O", 0.221, 0.352, 0.0658], ["In", 0.6485, 0.2162, 0.5895], ["O", 0.5426, 0.6133, 0.1078], ["O", 0.0882, 0.1202, 0.4896], ["O", 0.9769, 0.289, 0.4564], ["N", 0.3358, 0.793, 0.978], ["O", 0.6462, 0.2429, 0.4115], ["Al", 0.1005, 0.4327, 0.104], ["In", 0.8161, 0.0444, 0.7118], ["N", 0.8812, 0.6624, 0.8458], ["N", 0.6625, 0.1482, 0.7585], ["In", 0.9529, 0.6931, 0.0158], ["Al", 0.8809, 0.8742, 0.224], ["Al", 0.24, 0.2224, 0.1495], ["In", 0.3347, 0.7722, 0.5314], ["Al", 0.9817, 0.2359, 0.9364], ["Al", 0.1914, 0.8365, 0.0201], ["In", 0.8389, 0.5303, 0.5307], ["O", 0.5242, 0.8952, 0.6853], ["O", 0.1141, 0.5421, 0.8014], ["O", 0.1772, 0.3809, 0.4487], ["N", 0.866, 0.1585, 0.0203], ["O", 0.365, 0.4787, 0.3984], ["Al", 0.702, 0.3535, 0.3147], ["O", 0.4962, 0.5031, 0.6038], ["O", 0.8001, 0.4309, 0.6737], ["Al", 0.2541, 0.4122, 0.3114], ["Al", 0.629, 0.8085, 0.7567], ["O", 0.1049, 0.7511, 0.9313], ["N", 0.9173, 0.9861, 0.5651], ["O", 0.251, 0.3362, 0.8331], ["O", 0.1451, 0.9803, 0.0102], ["Al", 0.3179, 0.3901, 0.9582], ["Al", 0.5204, 0.1125, 0.8378], ["O", 0.5709, 0.5166, 0.8694], ["Al", 0.3776, 0.4396, 0.5419], ["Al", 0.9309, 0.1347, 0.4832], ["N", 0.7705, 0.6889, 0.4658], ["O", 0.9995, 0.3536, 0.0241], ["O", 0.4601, 0.9839, 0.8915], ["O", 0.3164, 0.2803, 0.2701], ["In", 0.2401, 0.6641, 0.8492], ["O", 0.6777, 0.9833, 0.5088], ["In", 0.8146, 0.8606, 0.4851], ["O", 0.335, 0.1273, 0.0912], ["Al", 0.3508, 0.6225, 0.3402], ["Al", 0.2352, 0.1818, 0.7865], ["N", 0.8328, 0.8215, 0.0781], ["In", 0.3684, 0.6499, 0.0943], ["In", 0.8562, 0.4412, 0.0983], ["O", 0.4416, 0.9026, 0.4546], ["O", 0.4471, 0.3413, 0.0103], ["Al", 0.8972, 0.8179, 0.7909], ["O", 0.7087, 0.4763, 0.4052], ["Al", 0.0934, 0.0177, 0.8754], ["Al", 0.1998, 0.0319, 0.4351], ["O", 0.4621, 0.6793, 0.4307], ["Al", 0.1708, 0.4172, 0.7322], ["N", 0.5238, 0.0795, 0.2674], ["Al", 0.9033, 0.3194, 0.6824], ["O", 0.052, 0.3451, 0.662], ["O", 0.1857, 0.9757, 0.2973], ["O", 0.0164, 0.7773, 0.7044], ["O", 0.5038, 0.1068, 0.571], ["In", 0.4962, 0.1934, 0.1156], ["O", 0.1947, 0.8994, 0.5103], ["O", 0.3151, 0.1147, 0.4689], ["In", 0.7339, 0.5534, 0.8036], ["O", 0.7592, 0.8972, 0.3062], ["O", 0.427, 0.2991, 0.5336], ["O", 0.1059, 0.1549, 0.1705], ["N", 0.2204, 0.6723, 0.4244], ["In", 0.9224, 0.1797, 0.195], ["O", 0.1053, 0.3941, 0.2493], ["O", 0.7845, 0.6019, 0.1451], ["N", 0.3408, 0.7306, 0.7131], ["Al", 0.479, 0.866, 0.9809], ["O", 0.6107, 0.3395, 0.1913], ["O", 0.7644, 0.8696, 0.7411], ["Al", 0.004, 0.6303, 0.7472], ["O", 0.3222, 0.5406, 0.9493], ["In", 0.7343, 0.2371, 0.9107], ["O", 0.2879, 0.5421, 0.2174], ["In", 0.6043, 0.6175, 0.5092], ["O", 0.9908, 0.5686, 0.6133], ["In", 0.6879, 0.0606, 0.343], ["In", 0.1263, 0.5483, 0.5045], ["N", 0.2, 0.005, 0.7603], ["O", 0.8576, 0.1138, 0.3526], ["N", 0.855, 0.3448, 0.2515], ["N", 0.6396, 0.6687, 0.6897]]}, "structure_after_r2scan": {"lattice_angstrom": [[11.521, -0.023, -0.099], [-0.023, 11.816, 0.107], [-0.099, 0.107, 11.822]], "sites_fractional": [["Al", 0.3705, 0.1773, 0.6024], ["O", 0.9583, 0.9898, 0.1764], ["O", 0.2641, 0.4818, 0.6292], ["O", 0.3943, 0.1616, 0.7613], ["In", 0.1416, 0.7916, 0.3212], ["Al", 0.5334, 0.9621, 0.5506], ["O", 0.9669, 0.5197, 0.3889], ["In", 0.5778, 0.4531, 0.039], ["In", 0.3478, 0.9049, 0.771], ["Al", 0.1147, 0.9983, 0.1656], ["In", 0.4522, 0.9058, 0.2708], ["O", 0.8456, 0.2011, 0.6015], ["O", 0.5885, 0.1524, 0.9696], ["O", 0.8961, 0.2751, 0.8208], ["In", 0.4491, 0.2009, 0.3778], ["Al", 0.1173, 0.2695, 0.534], ["In", 0.0746, 0.9407, 0.6401], ["O", 0.5876, 0.7917, 0.9073], ["Al", 0.9867, 0.3805, 0.3385], ["In", 0.8334, 0.627, 0.3072], ["N", 0.9455, 0.9665, 0.8398], ["In", 0.8671, 0.9834, 0.0014], ["O", 0.2278, 0.2286, 0.6393], ["O", 0.3567, 0.7552, 0.2494], ["O", 0.1063, 0.1712, 0.8759], ["O", 0.5402, 0.8652, 0.117], ["O", 0.0198, 0.554, 0.0996], ["In", 0.4721, 0.6046, 0.7461], ["O", 0.1274, 0.8335, 0.1547], ["O", 0.9549, 0.7733, 0.3095], ["In", 0.6661, 0.7387, 0.0741], ["O", 0.7421, 0.4111, 0.9631], ["O", 0.2255, 0.3506, 0.0669], ["In", 0.6372, 0.2296, 0.592], ["O", 0.5439, 0.6109, 0.1065], ["O", 0.0879, 0.1193, 0.4942], ["O", 0.976, 0.287, 0.4546], ["N", 0.332, 0.7922, 0.9798], ["O", 0.6452, 0.2456, 0.4122], ["Al", 0.1049, 0.4316, 0.1034], ["In", 0.8094, 0.0435, 0.706], ["N", 0.8796, 0.6618, 0.8433], ["N", 0.6611, 0.152, 0.7572], ["In", 0.9447, 0.6885, 0.0162], ["Al", 0.8782, 0.8707, 0.2216], ["Al", 0.243, 0.2235, 0.1534], ["In", 0.3309, 0.7733, 0.535], ["Al", 0.9851, 0.2379, 0.9362], ["Al", 0.1871, 0.8376, 0.0223], ["In", 0.8397, 0.5227, 0.5253], ["O", 0.5183, 0.8942, 0.6833], ["O", 0.1148, 0.5447, 0.7976], ["O", 0.1776, 0.3806, 0.4476], ["N", 0.8692, 0.1581, 0.0183], ["O", 0.3678, 0.4799, 0.4027], ["Al", 0.7055, 0.3498, 0.3097], ["O", 0.505, 0.5029, 0.6066], ["O", 0.7955, 0.4282, 0.6694], ["Al", 0.2577, 0.4129, 0.3133], ["Al", 0.624, 0.8099, 0.7601], ["O", 0.0984, 0.7514, 0.9372], ["N", 0.9134, 0.985, 0.5636], ["O", 0.251, 0.3383, 0.8316], ["O", 0.1415, 0.9811, 0.0112], ["Al", 0.3181, 0.3906, 0.9571], ["Al", 0.5211, 0.1128, 0.8391], ["O", 0.5672, 0.5167, 0.8676], ["Al", 0.385, 0.4389, 0.5446], ["Al", 0.9288, 0.1346, 0.4838], ["N", 0.7721, 0.685, 0.4652], ["O", 0.003, 0.3531, 0.0227], ["O", 0.4595, 0.9834, 0.8893], ["O", 0.3223, 0.2836, 0.2714], ["In", 0.2366, 0.6677, 0.8565], ["O", 0.6762, 0.9735, 0.5068], ["In", 0.8168, 0.8561, 0.4816], ["O", 0.3358, 0.1273, 0.0965], ["Al", 0.3508, 0.6244, 0.3447], ["Al", 0.237, 0.1848, 0.7851], ["N", 0.8314, 0.8222, 0.0754], ["In", 0.3671, 0.6501, 0.0985], ["In", 0.8589, 0.438, 0.0961], ["O", 0.4358, 0.9041, 0.4524], ["O", 0.4501, 0.3377, 0.0041], ["Al", 0.8966, 0.8196, 0.793], ["O", 0.72, 0.4762, 0.3884], ["Al", 0.0946, 0.0207, 0.8749], ["Al", 0.2004, 0.0329, 0.4385], ["O", 0.4591, 0.6818, 0.4396], ["Al", 0.171, 0.4212, 0.7309], ["N", 0.5236, 0.0778, 0.2679], ["Al", 0.9019, 0.318, 0.6816], ["O", 0.052, 0.3486, 0.6581], ["O", 0.1834, 0.9746, 0.3037], ["O", 0.0151, 0.7797, 0.7061], ["O", 0.5042, 0.104, 0.57], ["In", 0.5007, 0.1923, 0.1148], ["O", 0.1968, 0.9038, 0.519], ["O", 0.3133, 0.1238, 0.4675], ["In", 0.7317, 0.5532, 0.801], ["O", 0.7573, 0.8954, 0.3044], ["O", 0.4399, 0.2996, 0.541], ["O", 0.1085, 0.1529, 0.1725], ["N", 0.2191, 0.6737, 0.4265], ["In", 0.9232, 0.1769, 0.1936], ["O", 0.1088, 0.3905, 0.2473], ["O", 0.7893, 0.601, 0.1383], ["N", 0.3347, 0.7304, 0.7165], ["Al", 0.4762, 0.8667, 0.981], ["O", 0.6115, 0.3359, 0.1872], ["O", 0.7602, 0.8721, 0.7464], ["Al", 0.0017, 0.6325, 0.7432], ["O", 0.3184, 0.5406, 0.9551], ["In", 0.7355, 0.2378, 0.9087], ["O", 0.2884, 0.5434, 0.2223], ["In", 0.6053, 0.6296, 0.5191], ["O", 0.9897, 0.5736, 0.6101], ["In", 0.6882, 0.057, 0.3451], ["In", 0.1265, 0.5457, 0.5033], ["N", 0.2004, 0.0089, 0.7611], ["O", 0.8578, 0.1128, 0.3519], ["N", 0.8589, 0.3399, 0.2473], ["N", 0.6358, 0.6736, 0.6937]]}, "run_times": ["r²SCAN and HSE06 on the channel's crystal in our DFT code (4 atoms): 11 s on 16 vCPUs (Intel Xeon).", "melt, quench and vibrations of the glass with PET-MAD, 6 runs (123 atoms): 1,478 to 2,687 s each on 4 vCPUs (AMD EPYC, Intel Xeon).", "r²SCAN relaxation of the glass in our DFT code, 6 runs (123 atoms): 149 to 577 s each on 16 vCPUs (Intel Xeon).", "levels of the glass in our DFT code, once with HSE06 and twice with dielectric-dependent PBE0, 6 runs (123 atoms): 332 to 1,679 s each on 16 vCPUs (Intel Xeon).", "melt and quench of the insulator on the channel with PET-MAD, 10 runs (304 atoms): 1,316 to 3,670 s each on 16 vCPUs (AMD EPYC).", "r²SCAN relaxation of the stack in our DFT code, 10 runs (394 atoms): 278 to 1,284 s each on 16 vCPUs (Intel Xeon)."]}